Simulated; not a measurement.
{"formula": "PdHfF6", "space_group": "Fm-3m", "property": "surface energy and band edges", "of": {"face": "(1 0 0)", "termination": "F, with PdHfF4 at 2.00 Å beneath it as cut"}, "method": {"name": "r²SCAN on a slab, with HSE06 for the band edges that are marked so", "program": "dft", "known_error": "Magnets with a gap are untested, and on ten faces of other crystals ionisation energies were on average 0.8 eV too low in r²SCAN and 0.4 eV off in HSE06, and up to 1.7 and 1.1 too low."}, "notes": ["The slab was started in the crystal's magnetic order, and no other was tried at the face.", "The band edges are the crystal's own, and leave out the face's states in the gap.", "The moments are sizes, for each element's outermost atoms, however deep those lie. Each is within a sphere whose radius is about 0.4 of its atom's shortest bond, so a change in that bond at the face changes the value by that alone.", "The cut parts a slightly buckled plane of atoms, and a face that ends in the whole plane can have very different values.", "The cut breaks 5.8 Pd–F (2.16 Å) bonds per nm², for the two new faces together.", "The slab's atoms weren't shaken in DFT, so any distortion that orders the orbitals at the face may have been missed. In our tests with a U on six faces whose ions have a choice of orbitals, shaking lowered two surface energies, by 12 and 23%.", "The slab is bare and stoichiometric. A learned potential (PET-OMat) chose its cut and starting positions, from which r²SCAN relaxed it, with its middle held. A reconstruction may have been missed.", "The remaining notes are on the crystal's structure and ground state.", "With spin–orbit coupling a gap in r²SCAN is usually too narrow, so it needn't be nearer the real one than the gap without.", "r²SCAN can choose the wrong magnetic order, or give one to a crystal that really has none."], "caution": "The crystal's structure or ground state is in some doubt; see the notes after the results.", "values": {"surface_energy_J_per_m2": 0.37, "ionisation_energy_eV": 8.64, "electron_affinity_eV": 5.86, "ionisation_energy_hse06_eV": 9.79, "electron_affinity_hse06_eV": 5.15, "gap_at_face_eV": 1.71, "filled_surface_states_above_valence_top_eV": 0.1, "empty_surface_states_below_conduction_bottom_eV": 0.97, "tensile_surface_stress_averaged_over_directions_N_per_m": 0.5, "outer_atoms_move_out_from_slab_middle_A": {"F": -0.03}, "moment_within_spheres_of_topmost_atoms_μB": {"Pd": 1.42}, "their_moment_within_spheres_in_the_crystal_μB": {"Pd": 1.48}}, "structure": {"cell": {"a": 8.324}, "sites": [["Pd", "4a", 0, 0, 0], ["Hf", "4b", 0.5, 0.5, 0.5], ["F", "24e", 0.26, 0, 0]], "relaxed_in": "r²SCAN", "starting_structure": "a calculated one from the Open Quantum Materials Database", "slab": {"atoms": 80, "thickness_A": 20.8, "surface_cell": {"a": 5.89, "b": 11.77, "gamma": 90.0}}}, "ground_state": {"method": "r²SCAN", "program": "dft", "energy_above_hull_meV_per_atom": 44, "magnetic_order": "antiferromagnetic"}, "notes_on_the_results": {"notes": ["The values leave out spin–orbit coupling, which takes the crystal's gap from 2.78 to 2.61 eV, and can move both band edges.", "The remaining notes are on the crystal's structure and ground state.", "Another structure of this formula, one built by analogy in space group R-3, lies 8 meV per atom below the crystal.", "Without a U, the gap in r²SCAN of a compound with moments on an open d shell can be several times too narrow."]}, "run_times": {"this_property": ["The learned potential PET-OMat, first guess at the structure, which DFT may not use (16 atoms): 11 s on 4 vCPUs (AMD EPYC).", "The learned potential PET-OMat, screening and relaxations of candidate slabs, 4 runs: from 2.1 min (at most 96 atoms, 1 face) to 6.0 min (at most 96 atoms, 6 faces) on 16 vCPUs, summing to 16 min.", "r²SCAN relaxation in a fixed cell, 5 runs (spin-polarised, cell with vacuum): from 39 s (48 atoms, 6 k-points, 4 steps) to 4.2 min (96 atoms, 9 k-points, 8 steps) on 16 vCPUs (AMD EPYC), summing to 9.6 min.", "r²SCAN single point, 8 runs (spin-polarised): from 15 s (32 atoms, 24 k-points) to 1.9 min (96 atoms, 9 k-points, cell with vacuum) on 16 vCPUs (AMD EPYC), summing to 7.0 min.", "r²SCAN single point, 2 runs (16 atoms, spin-polarised): 24 s (48 k-points) and 38 s (108 k-points) on 4 vCPUs (AMD EPYC).", "r²SCAN single point with band energies, 2 runs (spin-polarised, cell with vacuum): 2.1 min (80 atoms, 8 k-points, bands at 18 k-points) and 7.2 min (96 atoms, 9 k-points, bands at 14 k-points) on 16 vCPUs (AMD EPYC).", "r²SCAN single point with band energies (16 atoms, 36 k-points, bands at 1 k-point, spin-polarised): 8 s on 4 vCPUs (AMD EPYC).", "HSE06 single point with band energies (16 atoms, 36 k-points, bands at 5 k-points, spin-polarised): 47 s on 16 vCPUs (AMD EPYC).", "HSE06 single point, 2 runs (spin-polarised, cell with vacuum): 3.6 min (48 atoms, 6 k-points) and 4.8 min (64 atoms, 4 k-points) on 16 vCPUs (AMD EPYC).", "Together these used 14 vCPU-hours.", "These runs were for 3 cuts of its faces together."]}}